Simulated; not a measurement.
{"material": "amorphous SiO₂/largely crystalline HfO₂ with an oxide layer of 50% W and 50% Zr", "family": "dipole layers between amorphous silica and largely crystalline hafnia", "design": {"dopant": "W", "codopant": "Zr", "share": 50}, "added_cations_1e14_per_cm2": {"W": 3.63, "Zr": 3.63}, "method": "Learned potentials made this structure. NEP89 quenched the two films, and PET-MAD relaxed them, and then, with every mass set to 25 u, melted the middle of the stack at 5000 K, held it at 3200 K for 4.5 ps, cooled it to 1400 K in 9 ps and then to 100 K, and relaxed it. r²SCAN at 500 eV (PAW, Γ point, dipole correction) then relaxed it for up to 12 steps, towards 0.12 eV/Å. Atoms tagged 0 stayed where the potentials put them, and those tagged 2 moved as one body. The undoped stacks' and crystalline oxides' values were calculated beforehand in the DFT code, with the same PAW files. A threshold shift is the vacuum step of a blank, which is the same stack with a layer of HfO₂, less this stack's.", "check_against_measurements": "This method missed its check: for six elements, differences between mean shifts were 0.32 V off, where 0.25 was allowed and predicting no change gives 0.44. That supports a large change's direction, and not its size. The other quantities are unchecked. No measured shift was compared for W. No measured shift was compared for Zr.", "limits": "There is no silicon channel, gate metal or fixed charge, and the layer was put at the interface by hand. The potentials have no explicit long-range electrostatics. PET-MAD's energies favour large dipoles more than r²SCAN's do, so it probably exaggerates differences between layers. The slab's free faces can set its gap. The melt's height is fixed by an assumed volume for each oxide, which the added thickness mostly repeats.", "note": "This is one small glass. Its step scatters from glass to glass by 0.6 to 1.2 V, depending on the layer, so only the mean of many is a prediction. A state's shares are as the DFT code divides it among the atoms, and another division would give other shares.", "zero_of_the_shifts": "The blank only adds HfO₂ to HfO₂, which should shift nothing, yet its vacuum step lies 0.26 ± 0.05 V from that of the stack with no layer, for an unknown cause. So the zero of these shifts is unsure by about that much, and those from the blank were mostly more negative than the measured ones. This layer's mean shift is negative from the blank and positive from the stack with no layer, so the calculation doesn't show which way it moves a threshold.", "threshold_shift_of_all_cells_V": {"mean": -0.053, "standard_error": 0.065, "cells": 128, "mean_from_the_stack_with_no_layer": 0.211}, "r2SCAN": {"vacuum_step_hafnia_less_silica_eV": -1.357, "slab_gap_eV": 2.712, "highest_filled_state_shares": {"O": 0.95, "Si": 0.0, "Hf": 0.05, "Zr": 0.0, "W": 0.0}, "lowest_empty_state_shares": {"O": 0.38, "Si": 0.0, "Hf": 0.07, "Zr": 0.0, "W": 0.55}, "threshold_shift_V": 0.081, "largest_force_left_eV_per_angstrom": 0.076, "dopants": {"W": {"effective_coordination_number": 4.32, "oxygen_bond_angstrom": 1.821, "share_of_its_oxygens_on_Si": 0.11, "share_of_its_oxygens_on_Hf": 0.5}, "Zr": {"effective_coordination_number": 5.33, "oxygen_bond_angstrom": 2.068, "share_of_its_oxygens_on_Si": 0.4, "share_of_its_oxygens_on_Hf": 0.35}}, "Si_O_Si_bridges": 43, "oxygens_on_one_Si": 10, "O_O_bonds": 0}, "structure_from_the_learned_potentials": {"cell_angstrom": [10.5, 10.5, 30.0], "elements": "O O O O O O Si O Si Si Si O O O O O Si Si Si O O O O O O Si Si Si O O O Si O O O O Si O O O O Si O O O O Si Si O O Si Si O O Si O O O O O Si Si Si Si O O O Si O O O Si O O Hf O O Hf Hf Hf O O O Hf O O O O Hf O O O Hf O O Hf O O O O Hf O Hf O O Hf O O O O O O Hf Hf Hf O Hf Hf O O O Hf Hf O Hf O O O Hf O Hf O O O O O O O O Hf Hf O O Hf O Zr O O O O O W Zr O Zr O O O O W W Zr O O O O O O O O O W", "tags": "0100011001001011101011011001110111101000011011110111000011000001101010102222111211211221221221212221112212222111221111111222111212112121212222111111111111111111111111111111", "positions_angstrom": [[2.609, 7.785, 8.273], [4.148, 5.351, 11.94], [5.663, 5.964, 8.49], [4.306, 8.141, 6.324], [8.296, 1.01, 6.161], [7.46, 8.349, 11.808], [10.488, 1.289, 9.557], [8.242, 5.737, 7.484], [5.286, 4.387, 8.423], [0.465, 7.094, 11.969], [10.488, 8.053, 6.438], [6.395, 3.799, 7.414], [2.85, 1.307, 14.343], [2.153, 3.563, 5.704], [5.445, 3.996, 10.024], [1.597, 0.984, 9.469], [3.725, 0.748, 15.608], [8.825, 5.439, 5.998], [1.22, 7.266, 9.087], [3.838, 4.085, 7.761], [4.23, 1.447, 9.446], [2.506, 3.686, 13.14], [0.274, 1.742, 5.994], [10.39, 2.945, 9.967], [5.422, 9.504, 12.959], [6.728, 1.001, 6.491], [0.624, 3.317, 6.238], [5.434, 9.042, 14.526], [7.884, 6.975, 9.665], [2.967, 1.539, 11.693], [6.477, 1.127, 8.119], [5.456, 0.424, 9.18], [2.57, 0.543, 16.776], [6.134, 10.391, 10.538], [5.934, 3.527, 12.651], [6.797, 8.0, 7.508], [1.008, 4.004, 9.312], [1.538, 8.068, 5.92], [9.853, 0.628, 8.189], [2.889, 5.972, 6.249], [6.051, 10.086, 6.067], [2.906, 5.264, 13.039], [2.416, 3.41, 9.891], [4.785, 4.361, 5.344], [4.119, 9.712, 15.297], [1.085, 5.63, 9.371], [2.301, 2.126, 13.027], [2.821, 1.839, 10.107], [9.567, 6.902, 5.7], [0.756, 1.696, 13.221], [6.67, 9.77, 11.944], [7.909, 6.894, 11.267], [9.976, 4.324, 5.669], [4.895, 9.647, 8.389], [7.15, 6.618, 8.302], [6.222, 2.207, 5.507], [10.174, 0.341, 17.04], [1.005, 7.842, 10.596], [7.487, 4.775, 5.235], [0.604, 3.731, 7.793], [3.409, 4.463, 6.227], [5.507, 8.925, 7.07], [6.265, 3.812, 5.793], [5.56, 4.697, 11.514], [0.705, 2.79, 16.296], [0.049, 7.833, 8.09], [1.58, 5.982, 12.38], [2.859, 7.511, 6.689], [9.438, 6.522, 11.703], [9.984, 9.557, 6.089], [7.662, 0.377, 12.55], [9.77, 0.587, 6.582], [8.82, 3.59, 22.751], [1.827, 8.841, 22.758], [7.07, 10.254, 23.236], [3.57, 1.195, 24.765], [8.971, 8.709, 15.525], [3.461, 2.55, 17.851], [1.94, 3.061, 20.713], [5.322, 2.342, 24.339], [6.838, 7.593, 20.644], [6.078, 6.41, 17.602], [3.576, 8.886, 24.716], [0.157, 0.685, 19.188], [7.22, 4.781, 21.133], [1.823, 6.119, 22.948], [7.073, 6.445, 24.76], [6.304, 4.794, 15.08], [7.072, 5.004, 23.235], [1.823, 3.591, 22.754], [4.382, 7.316, 20.094], [5.325, 3.588, 22.752], [3.571, 10.254, 23.239], [0.014, 4.755, 20.953], [8.822, 8.838, 22.754], [10.397, 6.091, 19.437], [0.074, 6.445, 24.762], [5.321, 0.867, 22.95], [7.072, 1.196, 24.761], [8.637, 4.707, 18.956], [7.023, 5.98, 19.264], [10.425, 7.534, 20.943], [8.821, 2.342, 24.336], [3.573, 3.636, 24.71], [1.841, 6.787, 19.506], [1.824, 7.59, 24.34], [1.822, 0.868, 22.95], [0.072, 1.196, 24.763], [3.574, 6.443, 24.761], [7.31, 1.117, 17.462], [9.553, 2.459, 18.545], [3.518, 4.749, 21.12], [0.072, 10.255, 23.239], [3.572, 5.004, 23.234], [8.711, 8.705, 20.602], [8.678, 10.276, 19.358], [5.188, 3.318, 20.724], [2.22, 8.771, 17.041], [7.132, 2.259, 20.52], [6.908, 1.926, 14.832], [6.862, 9.999, 21.126], [5.323, 7.591, 24.336], [1.822, 2.341, 24.338], [0.071, 8.887, 24.714], [3.562, 5.689, 18.895], [3.592, 9.584, 21.118], [0.003, 2.129, 20.787], [8.822, 0.866, 22.948], [1.674, 8.529, 20.646], [5.32, 8.839, 22.751], [6.746, 0.754, 19.247], [8.772, 7.279, 19.106], [5.323, 6.116, 22.946], [4.567, 1.926, 16.225], [7.07, 8.887, 24.711], [2.369, 4.049, 18.994], [7.072, 3.638, 24.712], [5.348, 4.776, 19.383], [0.069, 3.638, 24.709], [0.072, 5.006, 23.236], [8.823, 7.591, 24.339], [8.823, 6.118, 22.948], [0.198, 9.99, 20.997], [8.842, 3.401, 20.596], [3.921, 4.485, 17.174], [0.755, 0.822, 15.401], [9.785, 0.661, 10.845], [3.475, 7.234, 17.277], [5.402, 7.491, 14.769], [1.324, 9.372, 15.25], [1.493, 9.425, 18.822], [7.076, 3.491, 14.137], [8.15, 0.18, 15.99], [6.812, 5.741, 11.659], [9.27, 1.492, 12.584], [6.63, 9.751, 15.29], [3.601, 2.156, 21.156], [0.317, 8.116, 13.231], [8.614, 3.384, 13.139], [10.384, 7.769, 15.083], [5.247, 8.764, 20.654], [4.805, 6.019, 15.982], [5.418, 9.643, 19.094], [9.858, 6.154, 14.846], [8.587, 3.72, 15.981], [0.231, 5.153, 17.589], [5.008, 2.04, 18.982], [3.348, 5.758, 14.482], [0.704, 7.53, 16.751], [1.912, 1.666, 19.047], [9.406, 0.845, 14.55], [9.875, 3.642, 17.168]]}, "structure_after_r2SCAN": {"cell_angstrom": [10.5, 10.5, 30.0], "elements": "O O O O O O Si O Si Si Si O O O O O Si Si Si O O O O O O Si Si Si O O O Si O O O O Si O O O O Si O O O O Si Si O O Si Si O O Si O O O O O Si Si Si Si O O O Si O O O Si O O Hf O O Hf Hf Hf O O O Hf O O O O Hf O O O Hf O O Hf O O O O Hf O Hf O O Hf O O O O O O Hf Hf Hf O Hf Hf O O O Hf Hf O Hf O O O Hf O Hf O O O O O O O O Hf Hf O O Hf O Zr O O O O O W Zr O Zr O O O O W W Zr O O O O O O O O O W", "tags": "0100011001001011101011011001110111101000011011110111000011000001101010102222111211211221221221212221112212222111221111111222111212112121212222111111111111111111111111111111", "positions_angstrom": [[2.609, 7.785, 8.273], [4.144, 5.491, 11.84], [5.663, 5.964, 8.49], [4.306, 8.141, 6.324], [8.296, 1.01, 6.161], [7.316, 8.408, 11.791], [10.519, 1.285, 9.523], [8.242, 5.737, 7.484], [5.286, 4.387, 8.423], [0.459, 7.161, 11.932], [10.488, 8.053, 6.438], [6.395, 3.799, 7.414], [2.857, 1.355, 14.174], [2.153, 3.563, 5.704], [5.444, 4.007, 10.015], [1.618, 1.034, 9.321], [3.722, 1.04, 15.517], [8.825, 5.439, 5.998], [1.221, 7.274, 9.076], [3.838, 4.085, 7.761], [4.219, 1.517, 9.31], [2.619, 3.726, 12.95], [0.274, 1.742, 5.994], [10.38, 2.937, 9.971], [5.391, 9.763, 12.988], [6.728, 1.001, 6.491], [0.624, 3.317, 6.238], [5.403, 9.223, 14.524], [7.878, 7.004, 9.661], [2.948, 1.501, 11.567], [6.477, 1.127, 8.119], [5.422, 0.452, 9.147], [2.537, 0.844, 16.659], [6.038, 10.468, 10.535], [5.864, 3.58, 12.588], [6.797, 8.0, 7.508], [0.984, 4.021, 9.311], [1.538, 8.068, 5.92], [9.853, 0.628, 8.189], [2.889, 5.972, 6.249], [6.051, 10.086, 6.067], [2.895, 5.33, 12.917], [2.4, 3.447, 9.875], [4.785, 4.361, 5.344], [4.217, 10.005, 15.408], [1.052, 5.645, 9.364], [2.328, 2.187, 12.871], [2.823, 1.874, 10.0], [9.567, 6.902, 5.7], [0.76, 1.874, 13.11], [6.617, 9.878, 11.925], [7.861, 6.977, 11.265], [9.976, 4.324, 5.669], [4.895, 9.647, 8.389], [7.15, 6.618, 8.302], [6.222, 2.207, 5.507], [10.096, 0.675, 16.86], [1.013, 7.885, 10.563], [7.487, 4.775, 5.235], [0.604, 3.731, 7.793], [3.409, 4.463, 6.227], [5.507, 8.925, 7.07], [6.265, 3.812, 5.793], [5.541, 4.762, 11.479], [0.912, 3.063, 16.048], [0.049, 7.833, 8.09], [1.518, 5.983, 12.3], [2.859, 7.511, 6.689], [9.398, 6.68, 11.729], [9.984, 9.557, 6.089], [7.681, 0.466, 12.42], [9.77, 0.587, 6.582], [8.519, 3.925, 22.536], [1.526, 9.176, 22.543], [6.77, 10.589, 23.022], [3.27, 1.53, 24.55], [9.112, 8.915, 15.518], [3.174, 2.875, 17.628], [1.683, 3.374, 20.51], [5.021, 2.676, 24.124], [6.537, 7.959, 20.385], [6.165, 6.573, 17.258], [3.275, 9.221, 24.501], [-0.047, 0.984, 18.964], [6.858, 5.064, 20.957], [1.522, 6.454, 22.734], [6.772, 6.78, 24.546], [6.229, 4.876, 14.925], [6.771, 5.339, 23.02], [1.522, 3.926, 22.539], [4.029, 7.689, 19.949], [5.024, 3.923, 22.537], [3.271, 10.588, 23.025], [-0.238, 5.079, 20.809], [8.521, 9.174, 22.54], [10.102, 6.391, 19.267], [-0.227, 6.78, 24.548], [5.02, 1.202, 22.736], [6.772, 1.531, 24.546], [8.406, 5.075, 18.935], [6.805, 6.318, 19.058], [10.141, 7.854, 20.741], [8.52, 2.677, 24.121], [3.273, 3.971, 24.495], [1.541, 7.088, 19.317], [1.524, 7.925, 24.126], [1.522, 1.203, 22.735], [-0.229, 1.531, 24.548], [3.273, 6.778, 24.546], [7.117, 1.354, 17.222], [9.475, 2.854, 18.134], [3.202, 5.087, 20.882], [-0.229, 10.59, 23.024], [3.272, 5.339, 23.02], [8.443, 9.05, 20.367], [8.428, 10.612, 19.119], [4.969, 3.693, 20.491], [2.296, 9.056, 16.925], [6.898, 2.585, 20.244], [6.838, 1.974, 14.677], [6.558, 10.358, 20.884], [5.022, 7.926, 24.122], [1.522, 2.676, 24.124], [-0.229, 9.222, 24.499], [3.235, 5.99, 18.755], [3.308, 9.984, 20.916], [-0.308, 2.448, 20.506], [8.521, 1.2, 22.733], [1.409, 8.829, 20.441], [5.02, 9.174, 22.537], [6.447, 1.09, 18.988], [8.532, 7.642, 18.886], [5.022, 6.451, 22.731], [4.416, 2.352, 16.027], [6.769, 9.222, 24.496], [2.019, 4.345, 18.761], [6.772, 3.973, 24.498], [5.07, 5.224, 19.208], [-0.232, 3.973, 24.495], [-0.229, 5.341, 23.021], [8.522, 7.926, 24.125], [8.522, 6.453, 22.734], [-0.062, 10.299, 20.758], [8.571, 3.734, 20.451], [3.683, 4.802, 17.058], [0.754, 1.018, 15.21], [9.896, 0.607, 10.82], [3.504, 7.501, 17.214], [5.12, 7.688, 14.636], [1.359, 9.616, 15.157], [1.337, 9.707, 18.607], [7.068, 3.564, 14.039], [8.126, 0.358, 15.878], [6.81, 5.782, 11.649], [9.274, 1.595, 12.436], [6.734, 9.695, 15.245], [3.367, 2.533, 20.946], [0.446, 8.223, 13.17], [8.525, 3.456, 12.905], [10.457, 7.918, 14.998], [4.94, 9.132, 20.442], [4.756, 6.143, 15.844], [5.085, 9.986, 18.852], [9.839, 6.33, 14.783], [8.614, 3.804, 15.554], [-0.1, 5.451, 17.36], [4.763, 2.422, 18.76], [3.266, 5.804, 14.378], [0.913, 7.661, 16.554], [1.695, 1.946, 18.881], [9.394, 0.968, 14.391], [9.937, 3.865, 16.742]]}, "run_times": ["melt and quench of 2 cells with the learned potential PET-MAD, 64 runs (172 atoms): 2,809 to 6,011 s each on 4 vCPUs (AMD EPYC, Intel Xeon).", "r²SCAN relaxation, 128 runs (172 atoms): 131 to 934 s each on 16 vCPUs (AMD EPYC, Intel Xeon).", "HSE06 single point, 4 runs (172 atoms): 763 to 1,164 s each on 16 vCPUs (Intel Xeon)."]}